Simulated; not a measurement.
{"formula": "Ba2SiS", "space_group": "Cmcm", "property": "electric field gradients and quadrupole couplings", "method": {"name": "r²SCAN+rVV10", "program": "dft", "known_error": "In our tests on 74 crystals, 83 quadrupole couplings of various elements lay typically 10% from the measured ones, and within 25% four times in five, though small ones can be far off."}, "notes": ["The gradients are for atoms at rest. Vzz is the tensor's principal value of largest size. A coupling is the size of eQVzz/h, for the isotope's tabulated quadrupole moment Q (Stone, IAEA, INDC(NDS)-0833, 2021). A site's number counts its element's sites in the structure's order."], "caution": "Some of these results are doubtful; see the notes after them.", "structure": {"cell": {"a": 4.8, "b": 25.446, "c": 4.262}, "sites": [["Ba", "4c", 0, 0.0662, 0.25], ["Ba", "4c", 0, 0.313, 0.25], ["Si", "4c", 0, 0.4729, 0.25], ["S", "4c", 0, 0.1905, 0.25]], "relaxed_in": "r²SCAN+rVV10", "starting_structure": "a calculated one from the Alexandria database"}, "values": {"sites": {"Ba1": {"Vzz_1e21_V_per_m2": -1.75, "asymmetry": 0.83, "isotope": "137Ba", "quadrupole_coupling_size_MHz": 9.97, "highest_NQR_line_MHz": 5.53}, "Ba2": {"Vzz_1e21_V_per_m2": -6.96, "asymmetry": 0.32, "isotope": "137Ba", "quadrupole_coupling_size_MHz": 39.7, "highest_NQR_line_MHz": 20.2}, "Si": {"Vzz_1e21_V_per_m2": -4.46, "asymmetry": 0.7}, "S": {"Vzz_1e21_V_per_m2": 1.05, "asymmetry": 0.24, "Vzz_axis": "along a", "isotope": "33S", "quadrupole_coupling_size_MHz": 1.76, "highest_NQR_line_MHz": 0.887}}}, "ground_state": {"method": "r²SCAN+rVV10", "program": "dft", "energy_above_hull_meV_per_atom": 46, "magnetic_order": "none"}, "notes_on_the_results": {"notes": ["By Löwdin's projections, S's p orbital along the axis of Vzz holds 1.60 electrons, and the two across it 1.61 each on average. These counts move charge from anions to cations, so they compare only between sites with like neighbours, and to about 0.03 electron. In our tests an imbalance of under 0.2 electron followed the gradient poorly.", "At Ba1, Ba2 and Si, a coarser mesh of k-points may change the gradient by up to a quarter, or by 0.04 × 10²¹ V/m² where it is small.", "Where the asymmetry is near 1, Vzz's sign and axis say little."]}, "run_times": {"this_property": ["r²SCAN+rVV10 single point with electric field gradients, 2 runs (8 atoms): 15 s (1,728 k-points) and 15 s (720 k-points) on 16 vCPUs.", "r²SCAN+rVV10 single point (8 atoms, 320 k-points): 31 s on 4 vCPUs (AMD EPYC).", "Together these used 10 vCPU-minutes."]}}